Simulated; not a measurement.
{"formula": "La3Zn3Ge2", "space_group": "Cmcm", "property": "orbital make-up of the electronic states", "method": {"name": "r²SCAN, with Löwdin's projections of the states", "program": "our DFT code", "known_error": "In our tests on 61 crystals, our DFT code and VASP agreed within 0.05 eV on a centre and 1 point on a share nine times in ten, but another choice of orbitals often changes a share by 10 to 60% of itself, and typically moves a centre by 0.1 eV, or by 0.3 for an early metal's d and 0.7 for a metal's p."}, "notes": ["Our DFT code projects the states on free atoms' orbitals, made orthogonal by Löwdin's method, and our own script averages over energy, so counts and shares are approximate.", "A shell's centre is the mean energy of the middle 80% of its filled states, over all its element's atoms, and its marks are the means around their 10% and 90% points. Its count includes its share of the bonds, so a formally empty shell has one too.", "In our tests against measurement (in arXiv:1505.05245 and arXiv:2007.11150), r²SCAN put the d states of Zn and Cd 1.6 to 3.2 eV too high.", "Energies are from the Fermi level, and states are counted down to −12 eV, or −17 for La 5d, Zn 3d, Ge 4s and Ge 4p. A shell may have gaps between its marks, so its centre is a mean and needn't be a level. Weight in a distant band can pull a mark far out, and the centre too.", "Densities of states are of both spins, and are converged to about 5%, except beside narrow peaks and in dips. Those at the Fermi level are averaged over about 0.1 eV, so beside a steep edge they take in its tail.", "The rest of the states lies in shells that aren't named, such as most elements' outer s, or in no orbital, as between the atoms. Most metals' empty p shells aren't projected on, so their neighbours' counts and shares take in part of that weight.", "The d shell of La is wide enough to take in part of the neighbours' states, so its weight in the filled states and at the Fermi level can be too high.", "The f shell of La is empty in the free atom, so its count is mixed in from other states, and its weight in the filled states and at the Fermi level depends much on the projection."], "structure": {"cell": {"a": 4.248, "b": 11.644, "c": 15.966}, "sites": [["La", "4c", 0, 0.0596, 0.25], ["La", "8f", 0, 0.3505, 0.0915], ["Zn", "4c", 0, 0.7834, 0.25], ["Zn", "8f", 0, 0.0717, 0.053], ["Ge", "8f", 0, 0.3526, 0.6163]], "relaxed_in": "r²SCAN", "starting_structure": "a calculated one from the Alexandria database"}, "values": {"filled_shells": {"La 5d": {"electrons_per_atom": 2.3, "centre_eV": -1.74, "lower_mark_eV": -6.3, "upper_mark_eV": -0.2}, "La 4f": {"electrons_per_atom": 0.1, "centre_eV": -1.43, "lower_mark_eV": -5.0, "upper_mark_eV": -0.2}, "Zn 3d": {"electrons_per_atom": 9.9, "centre_eV": -7.23, "lower_mark_eV": -7.7, "upper_mark_eV": -7.0}, "Ge 4s": {"electrons_per_atom": 1.5, "centre_eV": -8.4, "lower_mark_eV": -9.3, "upper_mark_eV": -4.3}, "Ge 4p": {"electrons_per_atom": 3.4, "centre_eV": -2.14, "lower_mark_eV": -5.0, "upper_mark_eV": -0.8}}, "states_at_the_fermi_level_per_eV_per_atom": 0.59, "mean_states_per_eV_per_atom_in_ranges_from_the_fermi_level": {"−1.5 to 0 eV": 0.69, "−0.3 to 0 eV": 0.74, "0 to 0.3 eV": 0.6, "0 to 1.5 eV": 0.56}, "shares_at_the_fermi_level_percent": {"La 5d": 69, "Ge 4p": 6, "La 4f": 4, "Zn 3d": 1, "Ge 4s": 1, "the rest": 19}, "states_at_the_fermi_level_per_eV_per_atom_of_its_element": {"La 5d": 1.09, "La 4f": 0.064, "Zn 3d": 0.011, "Ge 4s": 0.013, "Ge 4p": 0.15}}, "ground_state": {"method": "r²SCAN", "program": "our DFT code", "energy_above_hull_meV_per_atom": 56, "magnetic_order": "none"}, "notes_on_the_results": {"notes": ["Within 1.5 eV of the Fermi level the density of states, per eV and atom and averaged over about 0.1 eV, is highest (0.92) at −1.15 eV. It stays above half of that from −2.28 to +0.53 eV, which reaches beyond those 1.5 eV. Within 1.5 eV of the Fermi level it is lowest (0.41) at +1.10 eV."]}, "run_times": {"this_property": ["Our DFT code, r²SCAN single point with density of states (16 atoms, 243 k-points, 1,445-point k-mesh for the density of states): 97 s on 16 vCPUs (AMD EPYC)."]}}